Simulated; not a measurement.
{"formula": "Ba2PtAg2", "space_group": "C2/m", "property": "relaxed structure and formation energy", "method": {"name": "r²SCAN", "program": "our DFT code", "known_error": "On alloys and other crystals with few anions or none in our tests, it missed measured formation enthalpies by 0.05 eV per atom and volumes by 1.5% on average. Its competing phases and elements may have used any of our builds. Put on one zero, their energies agreed within 0.13 meV per atom in nine of ten, but about one magnetic run in fifty ended in another state."}, "notes": ["A learned potential took the relaxation's first steps, and DFT finished it. No distortion of lower symmetry was looked for, except any that an order of spins or orbitals brings, so the crystal may be unstable against one.", "The values with spin–orbit coupling rest on a further run, with no atom moved. All the others leave it out. In our tests on six compounds, our DFT code and VASP differed by 0.01 eV per atom on average in the coupling's effect on the formation energy.", "The hull is built from a list of measured and predicted phases of these elements, in the same method. Most of those were relaxed by a learned potential and then loosely by DFT, which in a few left the potential's cell as it was.", "In our tests the cohesive energies of 22 transition metals missed by 0.4 eV per atom on average, and a compound carries its elements' errors in proportion.", "The states at the Fermi level are averaged over about 0.1 eV.", "A label such as Ba1 counts that element's sites, in the structure's order.", "The formation energy is relative to bcc Ba, fcc Pt and fcc Ag.", "Our list of phases has no other structure of this formula, so none was compared."], "structure": {"cell": {"a": 12.037, "b": 4.581, "c": 12.631, "beta": 117.69}, "sites": [["Ba", "4i", 0.0857, 0, 0.3801], ["Ba", "4i", 0.299, 0, 0.8656], ["Pt", "4i", 0.4275, 0, 0.1893], ["Ag", "4i", 0.0392, 0, 0.9145], ["Ag", "4i", 0.3801, 0, 0.384]], "relaxed_in": "r²SCAN", "before_relaxation": {"source": "a calculated one from the Alexandria database", "space_group": "C2/m", "cell": {"a": 12.145, "b": 4.637, "c": 12.725, "beta": 117.66}, "sites": [["Ba", "4i", 0.0854, 0, 0.3813], ["Ba", "4i", 0.2996, 0, 0.8658], ["Pt", "4i", 0.4278, 0, 0.1892], ["Ag", "4i", 0.0387, 0, 0.9135], ["Ag", "4i", 0.3775, 0, 0.3832]]}}, "values": {"formation_energy_eV_per_atom": -0.469, "energy_above_hull_meV_per_atom": 62, "cohesive_energy_eV_per_atom": 3.57, "band_gap_eV": 0.0, "states_at_fermi_level_per_eV_per_atom": 0.44, "unenhanced_sommerfeld_coefficient_mJ_per_K2_per_mol_of_atoms": 1.03, "density_g_per_cm3": 7.38, "volume_Å3_per_atom": 30.84, "magnetic_order": "none", "formation_energy_with_spin_orbit_eV_per_atom": -0.445, "band_gap_with_spin_orbit_eV": 0.0, "states_at_fermi_level_with_spin_orbit_per_eV_per_atom": 0.44, "dimensions_of_bonding": 3, "is_polar": false, "nearest_neighbours_Å": {"Ag–Ag": 2.73, "Pt–Ag": 2.76, "Ba–Pt": 3.23}, "neighbours": {"Ba1": "2 Pt at 3.23 Å and 6 Ag at 3.30 to 3.63 Å", "Ba2": "4 Pt (2 at 3.38, 1 at 3.64 and 1 at 3.67 Å) and 7 Ag at 3.42 to 3.68 Å", "Pt": "3 Ag (2 at 2.76 and 1 at 2.77 Å) and 6 Ba at 3.23 to 3.67 Å", "Ag1": "1 Ag at 2.73 Å, 2 Pt at 2.76 Å and 6 Ba at 3.30 to 3.51 Å", "Ag2": "1 Pt at 2.77 Å, 1 Ag at 3.01 Å (Pt–Ag–Ag 111°) and 7 Ba at 3.39 to 3.68 Å"}, "lowest_mixture_of_other_formulas": [{"formula": "BaAg2", "space_group": "P6/mmm", "share_of_atoms": 0.6, "formation_energy_eV_per_atom": -0.291, "structure_is_from": "the Materials Project"}, {"formula": "BaPt", "space_group": "P6_3/mmc", "share_of_atoms": 0.4, "formation_energy_eV_per_atom": -0.893, "structure_is_from": "the Materials Project"}], "energy_above_that_mixture_meV_per_atom": 62}, "notes_on_the_results": {"notes": ["The BaAg₂ in the mixture lies 7 meV per atom below a measured form, which is in space group Imma (COD 2009180).", "No lower state came from starting with parallel or opposed spins."]}, "run_times": {"relaxation_and_ground_state": ["The learned potential PET-MAD, first guess at the structure, which DFT may not use (10 atoms): 13 s on 4 vCPUs (AMD EPYC).", "Our DFT code, r²SCAN single point, 3 runs (10 atoms): from 14 s (120 k-points, light settings) to 17 s (36 k-points, spin-polarised) on 4 vCPUs (AMD EPYC), summing to 47 s.", "Our DFT code, r²SCAN single point, 9 runs: from 9 s (10 atoms, 120 k-points, spin-polarised, light settings) to 31 s (20 atoms, 64 k-points, spin-polarised, light settings) on 16 vCPUs (AMD EPYC), summing to 2.3 min.", "Our DFT code, r²SCAN relaxation (10 atoms, 128 k-points, 5 steps): 12 s on 16 vCPUs (AMD EPYC).", "Our DFT code, r²SCAN single point with band energies (10 atoms, 180 k-points, bands at 252 k-points): 23 s on 16 vCPUs (AMD EPYC).", "Our DFT code, r²SCAN single point with density of states (10 atoms, 100 k-points, 800-point k-mesh for the density of states): 29 s on 16 vCPUs (AMD EPYC).", "Our DFT code, r²SCAN+SOC single point with density of states (10 atoms, 100 k-points, 800-point k-mesh for the density of states): 58 s on 16 vCPUs (AMD EPYC).", "Together these used 73 vCPU-minutes."]}}